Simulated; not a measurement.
{"formula": "HfTi3Ta", "space_group": "P-1", "property": "magnetic ground state among collinear orders", "method": {"name": "r²SCAN", "program": "dft", "known_error": "On metals with no moment on V to Ni or in an f shell in our tests, it told rightly whether a magnet has a net moment or is an antiferromagnet in 4 of 7, gave moments to 7 of 18 that have no magnetic order, and made weak magnets' moments several times too large. Its competing phases and elements may have used any of our builds. Put on one zero, their energies agreed within 0.13 meV per atom in nine of ten, but about one magnetic run in fifty ended in another state."}, "notes": ["The values leave out spin–orbit coupling."], "values": {"magnetic_order": "none", "kind_of_order_is_decided_in_this_method": true, "net_moment_μB_per_formula_unit": 0.0}, "structure": {"cell": {"a": 5.311, "b": 5.461, "c": 7.8, "alpha": 108.33, "beta": 90.14, "gamma": 118.39}, "sites": [["Hf", "2i", 0.1271, 0.4632, 0.2882], ["Ti", "2i", 0.0323, 0.8546, 0.1195], ["Ti", "2i", 0.2496, 0.2831, 0.5992], ["Ti", "2i", 0.4487, 0.9029, 0.6528], ["Ta", "2i", 0.4677, 0.7234, 0.9822]], "relaxed_in": "r²SCAN", "starting_structure": "a calculated one from the Alexandria database"}, "ground_state": {"method": "r²SCAN", "program": "dft", "energy_above_hull_meV_per_atom": 88}, "notes_on_the_results": {"notes": ["No lower state came from starting with parallel or opposed spins."]}}